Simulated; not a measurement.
{"what": "The passage of one Ag atom through monolayer 1H-MoS₂ with O in place of both S atoms of one column.", "series": ["Metals through monolayer 1H-MoS₂ with O in place of both S atoms of one column (the metal changes)", "Ag through openings in monolayer 1H-MoS₂ (the opening changes)"], "method": "Plane-wave PAW DFT in our DFT code, with a smooth cutoff about 540 eV, Gaussian smearing of 0.01 eV, a dipole correction and a search for lower electronic states at each minimum and top. Structures, and every value that names no other method, are from r²SCAN+rVV10 on Γ alone, at its own lattice constant. The values of HSE06+rVV10, rev-vdW-DF2, RPBE are single points at those structures, and not their own minima or saddles. HSE06's rVV10 has our DFT code's own fitted damping. RPBE has no dispersion. Each value under energies includes the change that r²SCAN+rVV10 gave on a Γ-centred 3×3 k-mesh. The periodic cell is neutral, with one guest, and the sheet free-standing, with no substrate, metal film or field. Energies are static, with no zero-point or thermal terms, and with collinear spin and no spin–orbit coupling.", "search": "The learned potential PET-MAD-S 1.6 proposed the structures: it dropped the atom on up to ten spots of each face (or of one, where they're alike) and put it at 16 random places in the sheet, all within 2.4 Å of the defect's middle, and relaxed 14 ways through, of which 2 had their minima relaxed in DFT. The minima and tops given here were then relaxed in r²SCAN+rVV10, with every atom free and the cell fixed, the tops by a climbing elastic band. The atom was also dropped into the widest channel in r²SCAN+rVV10 itself. The path is the lowest over all those hops, which may be joined through copies by symmetry. Hops that looked far lower than the highest weren't climbed. No path was tried on which the atom stays behind in place of one of the sheet's, so a lower route may exist. The landings and the path were chosen on the coarser k-mesh. In choosing the deepest minimum, one more within 0.15 eV of the lowest was also compared on the finer one.", "lab_check": "The barriers are unchecked, as we found no measured one for a metal's passage through a known opening. Against related measurements, mostly on supported sheets or bulk crystals, r²SCAN+rVV10 missed two of our marks. Taking a top under the free atom's energy plus 0.3 eV as passable, it gave 4 of 5 reported outcomes (3 of them inferred with DFT's help), but not the only one that was blocked, Au at bilayer silica. For K on graphene it gave a binding 46% (0.46 eV) stronger, and a height just over 7% lower, than those on graphite, against marks of 25% and 7%. It met our marks on 6 bond lengths in graphene's holes (1.2% off on average; 4 are EXAFS fits of N-doped carbon powders) and on adatoms' sites and magnetism (5 of 6 right, but not Co's site).", "known_errors": "The search can miss a lower path or minimum. A second one, with other random starts and twice the effort, moved 5 of 58 random cases' barriers by over 0.1 eV: one down by 0.4 eV (53%), and four up by 8 to 14%. Another learned potential led DFT to a barrier over 0.1 eV lower in 2 of 27 (by 4 to 5%), and to such a deeper minimum in 1 of 28 (by 7% of its binding). Cells about twice as large moved 10 barriers by 0.05 eV on average (1.5% of their mean, but 45% of the smallest), and their binding energies by up to 7%, though the cases that depend most on the k-mesh weren't among them. In 4 cases VASP, on the same structures, differed by up to 0.02 eV in the barrier (at most 8%) and up to 0.13 eV in the binding energy (29% of that one).", "definitions": "A minimum counts if the guest has pulled none of the sheet's atoms from its place and lies within 3.2 Å of the defect's axis, or else only where no other was found. A landing is the lowest such one that an atom dropped from that side relaxed into, which can lie within the sheet, or at which the proposed paths stopped at over 2.1 Å from the middle on that side, if the way from there has the same top. A barrier is the path's top over that landing, so it leaves out the energy to get away again afterwards. The binding energy is the free atom's and the empty sheet's, less that of the deepest minimum that counts, which needn't lie on the path. A height is over the sheet's middle plane, as that lies about the atom. The solid metal is fcc Ag.", "empty_sheet": {"cell": "Mo27S52O2", "unstrained_lattice_constant_A": 3.172, "faces_are_alike": true, "widest_straight_channel_radius_to_the_nuclei_A": 1.77, "cell_moment_muB": {"r²SCAN+rVV10": 0.0, "HSE06+rVV10": 0.0, "rev-vdW-DF2": 0.0, "RPBE": 0.0}, "highest_filled_and_lowest_empty_level_from_the_upper_vacuum_eV": {"r²SCAN+rVV10": [-6.11, -4.48], "HSE06+rVV10": [-6.43, -4.36]}, "about": "This is the lowest form that was found from starts near the plain cut. One whose atoms have hopped to other sites could be lower.", "largest_move_as_the_opening_relaxed_A": 0.16}, "free_atom_moment_muB": {"r²SCAN+rVV10": 1.0, "HSE06+rVV10": 1.0, "rev-vdW-DF2": 1.0, "RPBE": 1.0}, "energies": {"barrier_from_above_eV": {"r²SCAN+rVV10": 5.94, "HSE06+rVV10": 5.53, "rev-vdW-DF2": 5.96, "RPBE": 6.53}, "binding_energy_eV": {"r²SCAN+rVV10": 0.89, "HSE06+rVV10": 0.72, "rev-vdW-DF2": 0.7, "RPBE": 0.09}, "top_over_the_free_atom_eV": {"r²SCAN+rVV10": 5.04, "HSE06+rVV10": 4.81, "rev-vdW-DF2": 5.27, "RPBE": 6.44}, "deepest_minimum_over_the_solid_metal_eV": {"r²SCAN+rVV10": 2.27}, "top_over_the_solid_metal_eV": {"r²SCAN+rVV10": 8.21}, "deepest_minimum_over_an_adatom_on_the_perfect_sheet_eV": {"r²SCAN+rVV10": -0.02, "HSE06+rVV10": 0.0, "rev-vdW-DF2": 0.02, "RPBE": 0.07}, "top_over_an_adatom_on_the_perfect_sheet_eV": {"r²SCAN+rVV10": 5.91, "HSE06+rVV10": 5.53, "rev-vdW-DF2": 5.98, "RPBE": 6.59}}, "agreement": {"barrier_from_above": "The 4 functionals span 1.00 eV (17% of r²SCAN+rVV10's value), and agree on the sign.", "binding_energy": "The 4 functionals span 0.80 eV (90% of r²SCAN+rVV10's value), and agree on the sign.", "top_over_the_free_atom": "The 4 functionals span 1.63 eV (32% of r²SCAN+rVV10's value), and agree on the sign."}, "rates": {"about": "log₁₀ of the passages a second of an atom at the upper landing, by Arrhenius's law with an assumed, and not calculated, attempt frequency of 10¹³ per second. It leaves out getting away on the far side, and the atom's leaving by easier ways.", "at_100_C": {"r²SCAN+rVV10": -67.2, "HSE06+rVV10": -61.7, "rev-vdW-DF2": -67.5, "RPBE": -75.2, "spread_in_decades": 13.5}, "at_400_C": {"r²SCAN+rVV10": -31.5, "HSE06+rVV10": -28.4, "rev-vdW-DF2": -31.6, "RPBE": -35.9, "spread_in_decades": 7.5}}, "landing_from_above": {"height_A": 3.31, "nearest_neighbours_A": {"O": [2.45], "S": [2.72, 2.74]}, "guest_hirshfeld_moment_muB": 0.41, "guest_bader_charge_e": 0.35, "largest_move_of_a_sheet_atom_A": 0.03, "cell_moment_muB": {"r²SCAN+rVV10": 1.0, "HSE06+rVV10": 1.0, "rev-vdW-DF2": 1.0, "RPBE": 1.0}, "highest_filled_and_lowest_empty_level_from_the_upper_vacuum_eV": {"r²SCAN+rVV10": [-4.51, -4.32], "HSE06+rVV10": [-4.53, -4.19]}}, "top_of_the_path": {"height_A": 0.0, "nearest_neighbours_A": {"S": [2.35, 2.35, 2.69, 2.69], "Mo": [2.43, 2.61, 2.81, 2.95]}, "guest_hirshfeld_moment_muB": 0.05, "guest_bader_charge_e": 0.13, "sheet_bonds_opened": ["Mo–S from 2.40 to 4.30 Å", "Mo–S from 2.40 to 4.30 Å"], "sheet_bonds_made": ["Mo–S from 3.86 to 2.49 Å", "Mo–S from 3.86 to 2.49 Å"], "largest_move_of_a_sheet_atom_A": 1.48, "cell_moment_muB": {"r²SCAN+rVV10": 1.0, "HSE06+rVV10": 1.0, "rev-vdW-DF2": 1.0, "RPBE": 1.0}, "highest_filled_and_lowest_empty_level_from_the_upper_vacuum_eV": {"r²SCAN+rVV10": [-5.56, -5.11], "HSE06+rVV10": [-5.89, -4.99]}, "energy_of_bending_the_sheet_alone_eV": 7.33}, "path": {"about": "From above to below, in r²SCAN+rVV10, without the finer mesh. Energies count from the landing from above, and the images' include the smearing's entropy.", "steps": [{"minimum_eV": 0.0, "height_A": 3.31, "nearest_neighbours_A": {"O": [2.45], "S": [2.72, 2.74]}}, {"hop": "not climbed, as it looked far lower than the highest"}, {"minimum_eV": 0.03, "height_A": 3.29, "nearest_neighbours_A": {"O": [2.42], "S": [2.75, 2.75], "Mo": [3.35]}}, {"hop": "climbed", "top_eV": 5.89, "images_height_A": [3.29, 2.67, 1.85, 0.77, 0.0, -0.89, -1.78, -2.72, -3.29], "images_eV": [0.03, 1.14, 4.28, 5.55, 5.89, 5.49, 4.41, 1.03, 0.03], "images_cell_moment_muB": [1.0, 1.0, 1.0, 1.0, 1.0, 1.0, 1.0, 1.0, 1.0]}, {"minimum_eV": 0.03, "height_A": -3.29, "nearest_neighbours_A": {"O": [2.42], "S": [2.75, 2.75], "Mo": [3.35]}}, {"hop": "not climbed, as it looked far lower than the highest"}, {"minimum_eV": 0.0, "height_A": -3.31, "nearest_neighbours_A": {"O": [2.45], "S": [2.72, 2.74]}}], "crosses_this_far_from_the_axis_A": 2.6}, "structures": {"about": "Cartesian positions in Å, from r²SCAN+rVV10, of the guest and of 24 of the sheet's atoms about its way.", "cell": [[14.276, 8.242, 0.0], [-14.276, 8.242, 0.0], [0.0, 0.0, 17.0]], "empty": ["Mo 3.14 -1.81 0.00", "Mo 1.46 0.84 0.00", "S 3.10 0.01 1.55", "S 3.10 0.01 -1.55", "Mo -1.46 0.84 0.00", "O 0.00 0.00 1.17", "O 0.00 0.00 -1.17", "S -1.56 2.68 1.55", "S -1.56 2.68 -1.55", "S 1.56 2.68 1.55", "S 1.56 2.68 -1.55", "Mo -1.57 -4.55 0.00", "S 0.00 -5.49 1.56", "S 0.00 -5.49 -1.56", "Mo -3.14 -1.81 0.00", "S -1.54 -2.69 1.55", "S -1.54 -2.69 -1.55", "Mo 1.57 -4.55 0.00", "Mo 0.00 -1.69 0.00", "S 1.54 -2.69 1.55", "S 1.54 -2.69 -1.55", "S -4.74 -2.74 -1.56", "S -3.10 0.01 1.55", "S -3.10 0.01 -1.55"], "landing_from_above": ["Ag -1.06 -0.63 3.31", "Mo 3.14 -1.81 0.00", "Mo 1.47 0.85 0.00", "S 3.10 0.01 1.55", "S 3.10 0.02 -1.55", "Mo -1.47 0.85 0.00", "O 0.00 0.00 1.19", "O 0.00 0.00 -1.16", "S -1.56 2.68 1.56", "S -1.57 2.68 -1.55", "S 1.56 2.68 1.55", "S 1.56 2.68 -1.55", "Mo -1.57 -4.56 -0.01", "S 0.00 -5.49 1.55", "S 0.00 -5.49 -1.56", "Mo -3.14 -1.81 0.01", "S -1.53 -2.68 1.58", "S -1.54 -2.69 -1.55", "Mo 1.56 -4.55 0.00", "Mo 0.00 -1.70 -0.01", "S 1.54 -2.69 1.56", "S 1.54 -2.70 -1.56", "S -4.73 -2.73 -1.55", "S -3.08 0.01 1.58", "S -3.10 0.01 -1.55"], "top_of_the_path": ["Ag -0.51 -2.56 0.00", "Mo 3.45 -2.03 0.00", "Mo 1.55 1.47 0.00", "S 3.02 -0.01 1.50", "S 3.02 -0.01 -1.50", "Mo -1.34 0.92 0.00", "O 0.21 0.43 1.20", "O 0.21 0.43 -1.20", "S -1.54 2.73 1.54", "S -1.54 2.73 -1.54", "S 1.59 3.06 1.67", "S 1.59 3.06 -1.67", "Mo -1.86 -4.80 0.00", "S -0.07 -5.51 1.53", "S -0.07 -5.51 -1.53", "Mo -3.26 -1.97 0.00", "S -2.01 -3.09 1.74", "S -2.01 -3.09 -1.74", "Mo 1.60 -4.62 0.00", "Mo 1.23 -0.87 0.00", "S 1.67 -2.71 1.56", "S 1.67 -2.71 -1.56", "S -4.88 -2.82 -1.55", "S -2.99 -0.08 1.52", "S -2.99 -0.08 -1.52"]}, "run_times": ["relaxation with r²SCAN+rVV10 in our DFT code (3 atoms): 6 s on 8 vCPUs (AMD EPYC).", "starting structures, relaxed by the learned potential PET-MAD-S 1.6 (81 atoms): 46 s on 4 vCPUs (AMD EPYC).", "r²SCAN+rVV10 relaxations in our DFT code, with searches for lower electronic states, 9 runs (81 to 82 atoms): 117 to 472 s each on 16 vCPUs (AMD EPYC, Intel Xeon).", "a search for resting places and paths, by the learned potential PET-MAD-S 1.6 (82 atoms): 1,425 s on 8 vCPUs (AMD EPYC).", "r²SCAN+rVV10 climbing elastic band in our DFT code, with a search for lower electronic states at its top, 2 runs (82 atoms): 1,838 to 2,292 s each on 16 vCPUs (AMD EPYC).", "single points in our DFT code, with searches for lower electronic states, by r²SCAN+rVV10, rev-vdW-DF2, RPBE, 5 runs (1 to 82 atoms): 50 to 1,183 s each on 16 vCPUs (AMD EPYC, AMD EPYC 9755, Intel Xeon).", "HSE06+rVV10 single point in our DFT code, started from r²SCAN+rVV10's, with searches for lower electronic states, 4 runs (1 to 82 atoms): 18 to 50 s each on one H200.", "single points in our DFT code, with searches for lower electronic states, by r²SCAN+rVV10 (81 atoms): 204 s on 16 vCPUs (AMD EPYC).", "r²SCAN+rVV10 relaxation of the solid metal in our DFT code (1 atoms): 17 s on 8 vCPUs (AMD EPYC)."]}